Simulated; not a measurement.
{"formula": "BaCuScSeS2", "space_group": "Cmcm", "property": "orbital make-up of the electronic states", "method": {"name": "r²SCAN, with Löwdin's projections of the states", "program": "our DFT code", "known_error": "In our tests on 61 crystals, our DFT code and VASP agreed within 0.05 eV on a centre and 1 point on a share nine times in ten, but another choice of orbitals often changes a share by 10 to 60% of itself, and typically moves a centre by 0.1 eV, or by 0.3 for an early metal's d and 0.7 for a metal's p."}, "notes": ["Our DFT code projects the states on free atoms' orbitals, made orthogonal by Löwdin's method, and our own script averages over energy, so counts and shares are approximate.", "A shell's centre is the mean energy of the middle 80% of its filled states, over all its element's atoms, and its marks are the means around their 10% and 90% points. Its count includes its share of the bonds, so a formally empty shell has one too.", "Energies are from the valence-band top, and states are counted down to −12 eV, or −17 for Ba 5p, Sc 3d, Se 4p and S 3p. A shell may have gaps between its marks, so its centre is a mean and needn't be a level. Weight in a distant band can pull a mark far out, and the centre too.", "The shares of the highest filled and the lowest empty state are means over any states that are degenerate with them. Those within 0.3 eV can differ, since a flatter band nearby can outweigh that state.", "The rest of the states lies in shells that aren't named, such as most elements' outer s, or in no orbital, as between the atoms. Most metals' empty p shells aren't projected on, so their neighbours' counts and shares take in part of that weight.", "The empty d shell of Ba is projected on for the shares, and not for the counts.", "The d shells of Ba and Sc are wide enough to take in part of the neighbours' states, so their weight in the filled states can be too high.", "These states are calculated without spin–orbit coupling, which would split Ba 5p and Se 4p.", "The remaining notes are on the crystal's structure and ground state.", "r²SCAN puts Cu's and Ag's filled d levels too high, so such a compound's gap is typically 0.6 to 1.1 eV too narrow, and can close."], "values": {"filled_shells": {"Ba 5p": {"electrons_per_atom": 6.0, "centre_eV": -13.22, "lower_mark_eV": -14.1, "upper_mark_eV": -12.3}, "Cu 3d": {"electrons_per_atom": 9.7, "centre_eV": -2.17, "lower_mark_eV": -3.7, "upper_mark_eV": -0.8}, "Sc 3d": {"electrons_per_atom": 1.7, "centre_eV": null, "lower_mark_eV": null, "upper_mark_eV": -1.1}, "Se 4p": {"electrons_per_atom": 5.0, "centre_eV": -3.26, "lower_mark_eV": -4.9, "upper_mark_eV": -0.8}, "S 3p": {"electrons_per_atom": 5.1, "centre_eV": -3.05, "lower_mark_eV": -4.6, "upper_mark_eV": -1.1}}, "shares_within_0.3_eV_of_the_valence_band_top_percent": {"Cu 3d": 35, "Se 4p": 35, "S 3p": 24, "Ba 5d": 2, "Sc 3d": 2, "the rest": 2}, "shares_within_0.3_eV_of_the_conduction_band_bottom_percent": {"Sc 3d": 57, "Ba 5d": 28, "Cu 3d": 4, "S 3p": 4, "Se 4p": 1, "the rest": 6}, "shares_of_the_highest_filled_state_percent": {"Se 4p": 41, "Cu 3d": 32, "S 3p": 24, "Ba 5d": 2, "the rest": 1}, "shares_of_the_lowest_empty_state_percent": {"Sc 3d": 52, "Ba 5d": 32, "Cu 3d": 6, "S 3p": 2, "Se 4p": 2, "the rest": 7}}, "structure": {"cell": {"a": 3.945, "b": 13.688, "c": 10.054}, "sites": [["Ba", "4c", 0, 0.2446, 0.25], ["Cu", "4c", 0, 0.5342, 0.25], ["Sc", "4a", 0, 0, 0], ["Se", "4c", 0, 0.9292, 0.25], ["S", "8f", 0, 0.3768, 0.5571]], "relaxed_in": "r²SCAN", "starting_structure": "a calculated one from the Open Quantum Materials Database"}, "ground_state": {"method": "r²SCAN", "program": "our DFT code", "energy_above_hull_meV_per_atom": 27, "magnetic_order": "none"}, "notes_on_the_results": {"notes": ["Part of Sc 3d lies far down, among the s bands, which pull its lower mark down to −9.2 eV, and can pull its centre too, which comes out at −3.17 eV, so neither is given as a value.", "The highest energy at which Ba 5p holds most of the states is −12.79 eV, with no empty range between that and the next filled states."]}, "run_times": {"this_property": ["Our DFT code, r²SCAN single point with density of states, 2 runs (12 atoms, 192 k-points, 1,350-point k-mesh for the density of states): 33 to 39 s each on 16 vCPUs (AMD EPYC).", "Of these, the runs added for the analysis of the shells (methods run: r²SCAN) used 8.8 vCPU-minutes.", "Of these, the runs added for the analysis of the band edges (methods run: r²SCAN) used 10 vCPU-minutes.", "A calculation may also rest on runs that weren't added for it."]}}